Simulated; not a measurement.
{"formula": "MoP2O7", "space_group": "P2_1/c", "property": "Bader charges", "method": {"name": "r²SCAN+U (U = 2.7 eV on Mo), with Bader's analysis of the density", "program": "our DFT code", "known_error": "In our tests on over 100 crystals, our DFT code's and VASP's mean charges of an element differed by 0.01 e in the median, and by about 0.3 e at most, in perchlorates, where our DFT code's match a calculation with all the electrons."}, "notes": ["Sites are numbered by element in the order of the structure's list, and are given only where an element's atoms differ by 0.05 e or more.", "A Bader charge is not an oxidation state: in a salt it's usually smaller, and in an alloy it also counts how the atoms share the space.", "Our own script averages the atoms' charges, and gives any maximum of the density on a bond between two like atoms of a non-metal or metalloid to those atoms.", "The remaining notes are on the crystal's structure and ground state.", "The gap in r²SCAN+U may be too narrow, but a U on Mo or W can also open a gap in a crystal that is really a metal.", "r²SCAN+U can choose the wrong magnetic order, or give one to a crystal that really has none."], "structure": {"cell": {"a": 7.232, "b": 8.374, "c": 9.535, "beta": 109.72}, "sites": [["Mo", "4e", 0.2267, 0.0056, 0.2512], ["P", "4e", 0.1756, 0.7018, 0.4473], ["P", "4e", 0.4265, 0.2392, 0.5547], ["O", "4e", 0.0448, 0.586, 0.3326], ["O", "4e", 0.139, 0.6257, 0.9014], ["O", "4e", 0.1656, 0.6751, 0.6025], ["O", "4e", 0.2969, 0.1476, 0.0997], ["O", "4e", 0.3223, 0.1809, 0.3963], ["O", "4e", 0.3915, 0.6557, 0.4515], ["O", "4e", 0.4939, 0.6006, 0.8379]], "relaxed_in": "r²SCAN+U (U = 2.7 eV on Mo)", "starting_structure": "a calculated one from the Materials Project"}, "values": {"mean_charges_e": {"Mo": 2.55, "P": 3.9, "O": -1.48}, "charges_of_unlike_sites_e": {"O1": -1.43, "O2": -1.47, "O3": -1.45, "O4": -1.5, "O5": -1.45, "O6": -1.6, "O7": -1.46}, "mean_basin_volumes_Å3": {"Mo": 10.6, "P": 2.8, "O": 16.1}}, "ground_state": {"method": "r²SCAN+U", "program": "our DFT code", "energy_above_hull_meV_per_atom": 0, "magnetic_order": "ferromagnetic"}, "notes_on_the_results": {"notes": ["The basins leave out 5% of the cell, where the density is under 0.001 electrons per bohr³."]}, "run_times": {"this_property": ["Our DFT code, r²SCAN+U single point with Bader charges (40 atoms, 72 k-points, spin-polarised): 77 s on 16 vCPUs (AMD EPYC)."]}}